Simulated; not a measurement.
{"formula": "Sc4Ir3Al", "space_group": "P4/mmm", "property": "Bader charges", "method": {"name": "r²SCAN, with Bader's analysis of the density", "program": "our DFT code", "known_error": "In our tests on over 100 crystals, our DFT code's and VASP's mean charges of an element differed by 0.01 e in the median, and by about 0.3 e at most, in perchlorates, where our DFT code's match a calculation with all the electrons."}, "notes": ["Sites are numbered by element in the order of the structure's list, and are given only where an element's atoms differ by 0.05 e or more.", "A Bader charge is not an oxidation state: in a salt it's usually smaller, and in an alloy it also counts how the atoms share the space.", "Our own script averages the atoms' charges, and gives any maximum of the density on a bond between two like atoms of a non-metal or metalloid to those atoms.", "Electrons between the atoms, as in an electride, count as an atom's unless the density has a maximum there.", "The values leave out spin–orbit coupling."], "caution": "The crystal's structure or ground state is in some doubt; see the notes after the results.", "structure": {"cell": {"a": 4.605, "c": 6.457}, "sites": [["Sc", "4i", 0, 0.5, 0.2435], ["Ir", "1a", 0, 0, 0], ["Ir", "1b", 0, 0, 0.5], ["Ir", "1c", 0.5, 0.5, 0], ["Al", "1d", 0.5, 0.5, 0.5]], "relaxed_in": "r²SCAN", "starting_structure": "a calculated one from the Alexandria database"}, "values": {"mean_charges_e": {"Sc": 1.58, "Ir": -2.01, "Al": -0.3}, "charges_of_unlike_sites_e": {"Ir1": -1.65, "Ir2": -2.32, "Ir3": -2.06}, "mean_basin_volumes_Å3": {"Sc": 10.0, "Ir": 26.3, "Al": 18.1}}, "ground_state": {"method": "r²SCAN", "program": "our DFT code", "energy_above_hull_meV_per_atom": 60, "magnetic_order": "ferromagnetic", "kind_of_order_is_decided_in_this_method": false}, "notes_on_the_results": {"notes": ["The remaining notes are on the crystal's structure and ground state.", "The magnetic order is undecided, since the lowest states are too close to rank with confidence. DFT often gives a metal weak moments that the real one lacks, so this one's may not be real."]}, "run_times": {"this_property": ["Our DFT code, r²SCAN single point with Bader charges (8 atoms, 640 k-points, spin-polarised): 78 s on 4 vCPUs (AMD EPYC)."]}}